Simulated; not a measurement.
{"formula": "Li2GaAlTe4", "space_group": "I-4", "property": "effective masses", "method": {"name": "r²SCAN+rVV10 without spin–orbit coupling or phonons, as the bare bands' conductivity masses, averaged over each edge's carriers at 300 K", "program": "The DFT code and BoltzTraP2 26.3.1", "known_error": "In our tests against HSE06 with spin–orbit coupling, r²SCAN's mean masses were 8% off for the electrons of 12 semiconductors and 13% off for the holes of nine, which were mostly too light."}, "notes": ["A carrier's mass is the harmonic mean over directions.", "The distance to the next band is the least at one k-point, among the states within 0.1 eV of the edge.", "Spin–orbit coupling on its heavy atoms can change the masses markedly.", "Coordinates of k are in the reciprocal axes of the conventional cell.", "The remaining notes are on the crystal's structure and ground state.", "The gap in r²SCAN+rVV10 is typically 20 to 30% too narrow, by our tests.", "With spin–orbit coupling a gap in r²SCAN+rVV10 is usually too narrow, so it needn't be nearer the real one than the gap without."], "values": {"electron_mass_mₑ": 0.55, "electron_masses_by_direction_mₑ": {"in the ab plane": 0.61, "along c": 0.46}, "electron_density_of_states_mass_mₑ": 0.52, "effective_density_of_conduction_states_at_300_K_per_cm3": 9.5e+18, "conduction_bottom_at": "zone-boundary point k = (0, 0, 1)", "distance_to_the_next_conduction_band_eV": 0.78, "hole_mass_mₑ": 0.65, "hole_masses_by_direction_mₑ": {"in the ab plane": 0.75, "along c": 0.52}, "hole_density_of_states_mass_mₑ": 0.64, "effective_density_of_valence_states_at_300_K_per_cm3": 1.3e+19, "valence_top_at": "Γ", "distance_to_the_next_valence_band_eV": 0.12}, "structure": {"cell": {"a": 6.35, "c": 11.738}, "sites": [["Li", "2a", 0, 0, 0], ["Li", "2c", 0, 0.5, 0.25], ["Ga", "2b", 0, 0, 0.5], ["Al", "2d", 0, 0.5, 0.75], ["Te", "8g", 0.2337, 0.2495, 0.6256]], "relaxed_in": "r²SCAN+rVV10", "starting_structure": "a calculated one from the Open Quantum Materials Database"}, "ground_state": {"method": "r²SCAN+rVV10", "program": "dft", "energy_above_hull_meV_per_atom": 1, "magnetic_order": "none"}, "run_times": {"this_property": ["r²SCAN+rVV10 single point with band energies (8 atoms, 36 k-points, bands at 39 k-points): 15 s on 4 vCPUs (Intel Xeon).", "r²SCAN+rVV10 single point with band energies, 5 runs (8 atoms, 36 k-points): from 9 s (bands at 221 k-points) to 16 s (bands at 320 k-points) on 16 vCPUs (AMD EPYC), summing to 61 s.", "BoltzTraP2, band interpolation and Boltzmann transport (8 atoms, 4 bands, 745 irreducible k-points): 22 s on 4 vCPUs (Intel Xeon).", "Together these used 19 vCPU-minutes."]}}